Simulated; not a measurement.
{"formula": "K2Tl2CdCl6", "space_group": "C2/m", "property": "relaxed structure and formation energy", "method": {"name": "r²SCAN+rVV10", "program": "our DFT code"}, "notes": ["A learned potential took the relaxation's first steps, and DFT finished it. No distortion of lower symmetry was looked for, except any that an order of spins or orbitals brings, so the crystal may be unstable against one.", "The values with spin–orbit coupling rest on a further run, with no atom moved. All the others leave it out. In our tests on six compounds, our DFT code and VASP differed by 0.01 eV per atom on average in the coupling's effect on the formation energy.", "The hull is built from a list of measured and predicted phases of these elements, in the same method. Most of those were relaxed by a learned potential and then loosely by DFT, which in a few left the potential's cell as it was.", "Without spin–orbit coupling, which lowers free atoms of Tl, Pb, Bi and Po, the cohesive energy is too high.", "A label such as Cl1 counts that element's sites, in the structure's order.", "The formation energy is relative to bcc K, hcp Tl, hcp Cd and Cl₂ molecules.", "Our list of phases has no other structure of this formula, so none was compared.", "Without spin–orbit coupling, the gap in r²SCAN+rVV10 of a halide of Tl or Pb is typically about 10% too narrow.", "With spin–orbit coupling a gap in r²SCAN+rVV10 is usually too narrow, so it needn't be nearer the real one than the gap without."], "values": {"formation_energy_eV_per_atom": -1.638, "energy_above_hull_meV_per_atom": 49, "cohesive_energy_eV_per_atom": 3.07, "band_gap_eV": 3.86, "gap_is_direct": false, "least_direct_gap_eV": 4.03, "density_g_per_cm3": 3.96, "volume_Å3_per_atom": 30.95, "magnetic_order": "none", "formation_energy_with_spin_orbit_eV_per_atom": -1.605, "band_gap_with_spin_orbit_eV": 3.72, "least_direct_gap_with_spin_orbit_eV": 3.81, "dimensions_of_bonding": 3, "is_polar": false, "nearest_neighbours_Å": {"Cd–Cl": 2.65, "K–Cl": 3.07, "Tl–Cl": 3.11}, "neighbours": {"K": "6 Cl (2 at 3.07, 2 at 3.09 and 2 at 3.10 Å) [KCl₆ octahedron, angles 75 to 102°]", "Tl": "6 Cl (2 at 3.11, 2 at 3.15 and 2 at 3.29 Å) [TlCl₆ octahedron, angles 74 to 100°]", "Cd": "6 Cl (4 at 2.65 and 2 at 2.68 Å) [CdCl₆ octahedron]", "Cl1": "1 Cd at 2.68 Å, 2 K at 3.10 Å and 2 Tl at 3.11 Å", "Cl2": "1 Cd at 2.65 Å, 2 K at 3.07 and 3.09 Å and 2 Tl at 3.15 and 3.29 Å"}, "shortest_distances_of_other_pairs_Å": {"K–K": 3.96}, "lowest_mixture_of_other_formulas": [{"formula": "TlCl", "space_group": "Pm-3m", "share_of_atoms": 0.364, "formation_energy_eV_per_atom": -1.214, "structure_is_from": "the Materials Project"}, {"formula": "K4CdCl6", "space_group": "R-3c", "share_of_atoms": 0.333, "formation_energy_eV_per_atom": -2.081, "structure_is_from": "the Materials Project"}, {"formula": "KCdCl3", "space_group": "Pnma", "share_of_atoms": 0.303, "formation_energy_eV_per_atom": -1.818, "structure_is_from": "the Materials Project"}], "energy_above_that_mixture_meV_per_atom": 49}, "structure": {"cell": {"a": 7.691, "b": 12.502, "c": 7.48, "beta": 108.8}, "sites": [["K", "4g", 0, 0.3416, 0], ["Tl", "4h", 0, 0.1827, 0.5], ["Cd", "2a", 0, 0, 0], ["Cl", "4i", 0.2024, 0, 0.7682], ["Cl", "8j", 0.2159, 0.1482, 0.2119]], "relaxed_in": "r²SCAN+rVV10", "before_relaxation": {"source": "a calculated one from the Alexandria database", "space_group": "C2/m", "cell": {"a": 7.836, "b": 12.804, "c": 7.683, "beta": 109.06}, "sites": [["K", "4g", 0, 0.3398, 0], ["Tl", "4h", 0, 0.1774, 0.5], ["Cd", "2a", 0, 0, 0], ["Cl", "4i", 0.2026, 0, 0.7761], ["Cl", "8j", 0.2139, 0.1487, 0.2126]]}}, "notes_on_the_results": {"notes": ["Through its 6 Cl, Tl shares edges with 3 Tl and 2 Cd, and corners with 2 Cd. Through its 6 Cl, Cd shares edges with 4 Tl, and corners with 4 Tl. That count leaves out K.", "No moments survive from a start with parallel spins.", "The band gap is indirect, from a point near k = (0.57, 0, −0.01) to the zone-boundary point k = (0, 0, 0.5). The least direct gap lies at a point near k = (0.67, 0, −0.07). Here k is in the reciprocal axes of the conventional cell."], "on_the_method": {"known_error": "On compounds with a large volume per atom in our tests, it missed measured formation enthalpies by 0.06 eV per atom and volumes by 1.7% on average. Its competing phases and elements may have used any of our builds. Put on one zero, their energies agreed within 0.13 meV per atom in nine of ten, but about one magnetic run in fifty ended in another state."}}, "run_times": {"relaxation_and_ground_state": ["The learned potential PET-MAD, first guess at the structure, which DFT may not use (11 atoms): 16 s on 4 vCPUs (AMD EPYC).", "Our DFT code, r²SCAN+rVV10 single point, 2 runs (11 atoms, 3×3×3 k-mesh): 10 s and 16 s (spin-polarised) on 4 vCPUs (Intel Xeon).", "Our DFT code, r²SCAN+rVV10 relaxation, 2 runs (11 atoms): 5 s (5×5×5 k-mesh, 2 steps) and 13 s (3×3×3 k-mesh, 5 steps) on 16 vCPUs.", "Our DFT code, r²SCAN+rVV10 single point with band energies, 3 runs (11 atoms, 3×3×3 k-mesh): from 5 s (bands at 63 k-points) to 9 s (bands at 77 k-points) on 16 vCPUs, summing to 22 s.", "Our DFT code, r²SCAN+rVV10 single point with band energies (11 atoms, 3×3×3 k-mesh, bands at 10 k-points): 19 s on 4 vCPUs (Intel Xeon).", "Our DFT code, r²SCAN+rVV10+SOC single point with band energies, 2 runs (11 atoms, 3×3×3 k-mesh): 6 s (with a search for the band edges over many further k-points) and 15 s (bands at 13 k-points) on 16 vCPUs.", "Together these used 20 vCPU-minutes."]}}